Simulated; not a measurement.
{"formula": "Na2Mo3Te3O16", "space_group": "C2", "property": "infrared spectrum", "method": {"name": "r²SCAN, from the harmonic vibrations at Γ and the Born charges", "program": "dft", "known_error": "In our tests of r²SCAN on 200 measured infrared and Raman lines of 41 crystals, half of the frequencies were within 1.6% and nine in ten within 7%, soft ones worst, but no intensity was compared with a measurement."}, "notes": ["By symmetry, the optical modes are 33A + 36B, seen in both Raman and infrared spectra.", "Only a few kinds of bond are examined in naming a mode's motion, so it may also stretch others.", "The lines are at their harmonic, transverse frequencies. Stability away from Γ wasn't calculated. Intensities are areas, averaged over directions and for a mole of the formula as it's written. A relative one has the largest as 100. Brackets give the direction of the field that is absorbed. Only the main shares of the kinetic energy are given.", "The values leave out spin–orbit coupling.", "The remaining notes are on the crystal's structure and ground state.", "The gap in r²SCAN is typically 20 to 30% too narrow, by our tests."], "caution": "Some of these results are doubtful; see the notes after them.", "values": {"infrared_active_lines": 69, "strongest_line_cm-1": 704, "its_intensity_km_per_mol": 3224, "total_intensity_km_per_mol": 21351, "highest_polar_longitudinal_frequency_cm-1": 956, "lines": [{"frequency_cm-1": 15, "symmetry": "B (⊥ b)", "relative_intensity": 4, "raman_active": true, "kinetic_energy": "Na 80%"}, {"frequency_cm-1": 59, "symmetry": "B (⊥ b)", "relative_intensity": 0, "raman_active": true, "kinetic_energy": "O 41%, Te 30%, Na 17%"}, {"frequency_cm-1": 74, "symmetry": "B (⊥ b)", "relative_intensity": 0, "raman_active": true, "kinetic_energy": "Te 34%, Mo 33%, O 31%"}, {"frequency_cm-1": 75, "symmetry": "A (∥ b)", "relative_intensity": 0, "raman_active": true, "kinetic_energy": "O 36%, Mo 25%, Na 23%"}, {"frequency_cm-1": 88, "symmetry": "B (⊥ b)", "relative_intensity": 1, "raman_active": true, "kinetic_energy": "O 40%, Mo 34%, Te 20%"}, {"frequency_cm-1": 95, "symmetry": "A (∥ b)", "relative_intensity": 0, "raman_active": true, "kinetic_energy": "Te 48%, O 28%"}, {"frequency_cm-1": 108, "symmetry": "B (⊥ b)", "relative_intensity": 0, "raman_active": true, "kinetic_energy": "Te 54%, O 27%"}, {"frequency_cm-1": 110, "symmetry": "A (∥ b)", "relative_intensity": 2, "raman_active": true, "kinetic_energy": "Te 34%, Na 30%, O 22%"}, {"frequency_cm-1": 113, "symmetry": "A (∥ b)", "relative_intensity": 0, "raman_active": true, "kinetic_energy": "Te 37%, O 36%, Mo 22%"}, {"frequency_cm-1": 126, "symmetry": "B (⊥ b)", "relative_intensity": 0, "raman_active": true, "kinetic_energy": "O 54%, Te 23%, Mo 20%"}, {"frequency_cm-1": 130, "symmetry": "B (⊥ b)", "relative_intensity": 3, "raman_active": true, "kinetic_energy": "O 53%, Na 27%, Mo 15%"}, {"frequency_cm-1": 138, "symmetry": "A (∥ b)", "relative_intensity": 2, "raman_active": true, "kinetic_energy": "O 31%, Te 29%, Na 24%"}, {"frequency_cm-1": 140, "symmetry": "B (⊥ b)", "relative_intensity": 2, "raman_active": true, "kinetic_energy": "O 44%, Te 25%, Na 18%"}, {"frequency_cm-1": 144, "symmetry": "A (∥ b)", "relative_intensity": 0, "raman_active": true, "kinetic_energy": "Mo 43%, O 42%"}, {"frequency_cm-1": 152, "symmetry": "A (∥ b)", "relative_intensity": 2, "raman_active": true, "kinetic_energy": "O 36%, Te 30%, Na 26%"}, {"frequency_cm-1": 154, "symmetry": "B (⊥ b)", "relative_intensity": 2, "raman_active": true, "kinetic_energy": "O 48%, Te 22%, Mo 17%"}, {"frequency_cm-1": 160, "symmetry": "B (⊥ b)", "relative_intensity": 4, "raman_active": true, "kinetic_energy": "O 33%, Na 29%, Mo 20%"}, {"frequency_cm-1": 170, "symmetry": "A (∥ b)", "relative_intensity": 0, "raman_active": true, "kinetic_energy": "Te 32%, O 29%, Na 29%"}, {"frequency_cm-1": 189, "symmetry": "B (⊥ b)", "relative_intensity": 0, "raman_active": true, "kinetic_energy": "O 42%, Te 28%, Na 16%"}, {"frequency_cm-1": 194, "symmetry": "B (⊥ b)", "relative_intensity": 0, "raman_active": true, "kinetic_energy": "Na 50%, Mo 22%, O 20%"}, {"frequency_cm-1": 195, "symmetry": "A (∥ b)", "relative_intensity": 2, "raman_active": true, "kinetic_energy": "O 71%, Na 19%"}, {"frequency_cm-1": 200, "symmetry": "B (⊥ b)", "relative_intensity": 0, "raman_active": true, "kinetic_energy": "O 38%, Na 38%"}, {"frequency_cm-1": 206, "symmetry": "A (∥ b)", "relative_intensity": 0, "raman_active": true, "kinetic_energy": "O 62%"}, {"frequency_cm-1": 215, "symmetry": "B (⊥ b)", "relative_intensity": 6, "raman_active": true, "kinetic_energy": "O 63%, Te 18%"}, {"frequency_cm-1": 218, "symmetry": "A (∥ b)", "relative_intensity": 0, "raman_active": true, "kinetic_energy": "O 50%, Mo 29%, Te 17%"}, {"frequency_cm-1": 225, "symmetry": "A (∥ b)", "relative_intensity": 6, "raman_active": true, "kinetic_energy": "O 71%"}, {"frequency_cm-1": 230, "symmetry": "B (⊥ b)", "relative_intensity": 3, "raman_active": true, "kinetic_energy": "Na 42%, O 30%, Mo 17%"}, {"frequency_cm-1": 234, "symmetry": "A (∥ b)", "relative_intensity": 10, "raman_active": true, "kinetic_energy": "O 77%, Te 19%"}, {"frequency_cm-1": 239, "symmetry": "B (⊥ b)", "relative_intensity": 8, "raman_active": true, "kinetic_energy": "O 65%, Na 19%"}, {"frequency_cm-1": 250, "symmetry": "B (⊥ b)", "relative_intensity": 7, "raman_active": true, "kinetic_energy": "O 83%"}, {"frequency_cm-1": 250, "symmetry": "A (∥ b)", "relative_intensity": 0, "raman_active": true, "kinetic_energy": "O 83%"}, {"frequency_cm-1": 263, "symmetry": "B (⊥ b)", "relative_intensity": 2, "raman_active": true, "kinetic_energy": "O 64%, Mo 30%"}, {"frequency_cm-1": 280, "symmetry": "B (⊥ b)", "relative_intensity": 19, "raman_active": true, "kinetic_energy": "O 84%"}, {"frequency_cm-1": 284, "symmetry": "B (⊥ b)", "relative_intensity": 19, "raman_active": true, "kinetic_energy": "O 74%"}, {"frequency_cm-1": 287, "symmetry": "A (∥ b)", "relative_intensity": 0, "raman_active": true, "kinetic_energy": "O 71%, Mo 16%"}, {"frequency_cm-1": 302, "symmetry": "B (⊥ b)", "relative_intensity": 4, "raman_active": true, "kinetic_energy": "O 77%"}, {"frequency_cm-1": 302, "symmetry": "A (∥ b)", "relative_intensity": 1, "raman_active": true, "kinetic_energy": "O 93%"}, {"frequency_cm-1": 317, "symmetry": "B (⊥ b)", "relative_intensity": 33, "raman_active": true, "kinetic_energy": "O 84%"}, {"frequency_cm-1": 331, "symmetry": "A (∥ b)", "relative_intensity": 0, "raman_active": true, "kinetic_energy": "O 92%"}, {"frequency_cm-1": 352, "symmetry": "A (∥ b)", "relative_intensity": 0, "raman_active": true, "kinetic_energy": "O 87%"}, {"frequency_cm-1": 362, "symmetry": "A (∥ b)", "relative_intensity": 10, "raman_active": true, "kinetic_energy": "O 76%, Mo 17%"}, {"frequency_cm-1": 366, "symmetry": "B (⊥ b)", "relative_intensity": 7, "raman_active": true, "kinetic_energy": "O 91%"}, {"frequency_cm-1": 371, "symmetry": "A (∥ b)", "relative_intensity": 1, "raman_active": true, "kinetic_energy": "O 88%"}, {"frequency_cm-1": 383, "symmetry": "B (⊥ b)", "relative_intensity": 9, "raman_active": true, "kinetic_energy": "O 83%"}, {"frequency_cm-1": 391, "symmetry": "B (⊥ b)", "relative_intensity": 2, "raman_active": true, "kinetic_energy": "O 80%"}, {"frequency_cm-1": 396, "symmetry": "A (∥ b)", "relative_intensity": 8, "raman_active": true, "kinetic_energy": "O 87%"}, {"frequency_cm-1": 416, "symmetry": "A (∥ b)", "relative_intensity": 4, "raman_active": true, "kinetic_energy": "O 88%"}, {"frequency_cm-1": 447, "symmetry": "B (⊥ b)", "relative_intensity": 6, "raman_active": true, "kinetic_energy": "O 97%"}, {"frequency_cm-1": 458, "symmetry": "A (∥ b)", "relative_intensity": 0, "raman_active": true, "kinetic_energy": "O 98%"}, {"frequency_cm-1": 480, "symmetry": "A (∥ b)", "relative_intensity": 22, "raman_active": true, "kinetic_energy": "O 91%"}, {"frequency_cm-1": 481, "symmetry": "B (⊥ b)", "relative_intensity": 21, "raman_active": true, "kinetic_energy": "O 93%"}, {"frequency_cm-1": 494, "symmetry": "A (∥ b)", "relative_intensity": 9, "raman_active": true, "kinetic_energy": "O 94%"}, {"frequency_cm-1": 501, "symmetry": "B (⊥ b)", "relative_intensity": 25, "raman_active": true, "kinetic_energy": "O 77%, Mo 20%", "motion": "stretches Mo–O"}, {"frequency_cm-1": 558, "symmetry": "B (⊥ b)", "relative_intensity": 23, "raman_active": true, "kinetic_energy": "O 93%", "motion": "stretches Mo–O"}, {"frequency_cm-1": 595, "symmetry": "B (⊥ b)", "relative_intensity": 43, "raman_active": true, "kinetic_energy": "O 89%"}, {"frequency_cm-1": 637, "symmetry": "A (∥ b)", "relative_intensity": 0, "raman_active": true, "kinetic_energy": "O 94%"}, {"frequency_cm-1": 663, "symmetry": "B (⊥ b)", "relative_intensity": 17, "raman_active": true, "kinetic_energy": "O 93%"}, {"frequency_cm-1": 669, "symmetry": "A (∥ b)", "relative_intensity": 16, "raman_active": true, "kinetic_energy": "O 93%"}, {"frequency_cm-1": 680, "symmetry": "A (∥ b)", "relative_intensity": 29, "raman_active": true, "kinetic_energy": "O 91%", "motion": "stretches Mo–O"}, {"frequency_cm-1": 704, "symmetry": "B (⊥ b)", "relative_intensity": 100, "raman_active": true, "kinetic_energy": "O 93%", "motion": "stretches Mo–O"}, {"frequency_cm-1": 747, "symmetry": "B (⊥ b)", "relative_intensity": 34, "raman_active": true, "kinetic_energy": "O 92%"}, {"frequency_cm-1": 751, "symmetry": "A (∥ b)", "relative_intensity": 3, "raman_active": true, "kinetic_energy": "O 94%"}, {"frequency_cm-1": 771, "symmetry": "A (∥ b)", "relative_intensity": 30, "raman_active": true, "kinetic_energy": "O 93%", "motion": "stretches Mo–O"}, {"frequency_cm-1": 855, "symmetry": "B (⊥ b)", "relative_intensity": 13, "raman_active": true, "kinetic_energy": "O 83%, Mo 17%", "motion": "stretches Mo–O"}, {"frequency_cm-1": 883, "symmetry": "B (⊥ b)", "relative_intensity": 44, "raman_active": true, "kinetic_energy": "O 84%, Mo 16%", "motion": "stretches Mo–O"}, {"frequency_cm-1": 887, "symmetry": "A (∥ b)", "relative_intensity": 15, "raman_active": true, "kinetic_energy": "O 85%", "motion": "stretches Mo–O"}, {"frequency_cm-1": 911, "symmetry": "A (∥ b)", "relative_intensity": 3, "raman_active": true, "kinetic_energy": "O 91%", "motion": "stretches Mo–O"}, {"frequency_cm-1": 944, "symmetry": "B (⊥ b)", "relative_intensity": 10, "raman_active": true, "kinetic_energy": "O 91%", "motion": "stretches Mo–O"}, {"frequency_cm-1": 945, "symmetry": "A (∥ b)", "relative_intensity": 6, "raman_active": true, "kinetic_energy": "O 91%", "motion": "stretches Mo–O"}]}, "structure": {"cell": {"a": 10.382, "b": 11.29, "c": 7.301, "beta": 127.9}, "sites": [["Na", "2a", 0, 0, 0], ["Na", "2b", 0, 0.3991, 0.5], ["Mo", "2a", 0, 0.4961, 0], ["Mo", "4c", 0.227, 0.6572, 0.4795], ["Te", "2b", 0, 0.9078, 0.5], ["Te", "4c", 0.2194, 0.7454, 1.0005], ["O", "4c", 0.0274, 0.6504, 0.8388], ["O", "4c", 0.0529, 0.4028, 0.8673], ["O", "4c", 0.0629, 0.1595, 0.3244], ["O", "4c", 0.0977, 0.8863, 0.8427], ["O", "4c", 0.1622, 0.794, 0.5693], ["O", "4c", 0.1871, 0.5541, 0.6126], ["O", "4c", 0.2153, 0.5432, 0.2643], ["O", "4c", 0.2416, 0.7848, 0.2656]], "relaxed_in": "r²SCAN", "starting_structure": "a measured one from the Crystallography Open Database"}, "ground_state": {"method": "r²SCAN", "program": "dft", "energy_above_hull_meV_per_atom": 9, "magnetic_order": "none"}, "notes_on_the_results": {"notes": ["The Born charges, as means over directions and each element's atoms, are 1.28 for Na, 5.47 for Mo, 4.23 for Te and −1.98 for O. A line's dipole needn't follow from the mean Born charges, since their principal values run from 4.63 to 6.86 for Mo, from 2.24 to 5.74 for Te and from −4.75 to −0.62 for O.", "The polar mode at 15 cm⁻¹ is so soft that a small error in the forces would move it far.", "The lowest vibration at Γ, at 15 cm⁻¹, is too near zero to tell whether the crystal would distort."]}, "run_times": {"this_property": ["r²SCAN DFPT Γ-point phonons, permittivity and Born charges with their ground state (24 atoms, 48 k-points, further k-points of its own for the field's response): 3.7 min on 16 vCPUs (Intel Xeon)."]}}